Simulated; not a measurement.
{"material": "amorphous AlPO₄ on monolayer MoS₂", "family": "amorphous insulators on monolayer channels", "design": {"channel": "MoS2", "host": "P", "guest": "Al", "share": 0.5, "nitrogen": 0}, "what": "one cell of amorphous AlPO₄", "formula": "Al19O76P19", "method": "Quenched from the melt with the learned potential PET-MAD, which also gave the vibrations, and relaxed with its cell in r²SCAN (our DFT code). The gap with vibrations is from one snapshot, so its difference from the gap at rest is noisy. A gap is at Γ. It passes over one filled level for every 20 anions, and up to as many empty ones that are spread over fewer than ten atoms. The optical permittivity is from r²SCAN in VASP.", "check_against_measurements": {"summary": "This method failed its check, against 20 barriers for holes by photoemission on MoS₂ and WS₂ of one or more layers. A change of insulator was 1.31 eV off (root mean square), where 0.5 was allowed and predicting no change gives 1.28. The values were 1.0 eV off, and the worst, one each of TiO₂ and ZnO, 2.5 eV. Three changes of channel on silica were 0.95 eV off, against 0.57. Six conduction edges by internal photoemission were from 0.4 eV too low to 1.4 eV too high. These figures are from before hydrogen was tethered to the anions in the melt. The channel's gap, which the barrier for electrons subtracts, is unchecked, as are the density, the permittivity and the bonds.", "properties": {}}, "caveats": ["By our own rule, a cell is partly crystallised if its cations' strongest Bragg peak is over half a perfect crystal's. Glassy ones have 0.15 to 0.4 of it, and some lie between.", "The hybrid's gaps of these glasses can miss those of real films by about 2 eV either way. Silica's is 9.9 eV against a measured 8.9 (Afanas'ev and Stesmans, 2000)."], "quench_ps": 13.8, "partly_crystallised": false, "density_g_cm3": 2.127, "optical_permittivity_zz": 2.079, "gap_ev": {"r2scan": 5.063, "hse06": 6.139, "dielectric_dependent_pbe0": 9.265, "dielectric_dependent_pbe0_with_vibrations": 8.912}, "cations": {"Al": {"anions_around": 4.158, "median_bond_angstrom": 1.765}, "P": {"anions_around": 4.0, "median_bond_angstrom": 1.531}}, "largest_force_left_ev_angstrom": 0.053, "structure_from_learned_potential": {"lattice_angstrom": [[12.12, 0.0, 0.0], [0.0, 12.12, 0.0], [0.0, 0.0, 12.12]], "sites_fractional": [["O", 0.5153, 0.8306, 0.7991], ["O", 0.7652, 0.5789, 0.5471], ["O", 0.9993, 0.2173, 0.4946], ["P", 0.0782, 0.0928, 0.1835], ["Al", 0.0733, 0.1381, 0.9247], ["O", 0.0809, 0.6668, 0.8114], ["O", 0.3963, 0.4577, 0.3571], ["P", 0.7134, 0.0005, 0.3384], ["Al", 0.2427, 0.6482, 0.4383], ["O", 0.0257, 0.8333, 0.317], ["Al", 0.8984, 0.9612, 0.5076], ["O", 0.7207, 0.0443, 0.2197], ["O", 0.1532, 0.9832, 0.187], ["Al", 0.7432, 0.5372, 0.6883], ["Al", 0.6616, 0.2604, 0.7051], ["Al", 0.2257, 0.1765, 0.3743], ["P", 0.7118, 0.8337, 0.6102], ["O", 0.4151, 0.0475, 0.5659], ["Al", 0.3612, 0.5949, 0.0113], ["O", 0.2282, 0.1282, 0.5139], ["O", 0.5261, 0.3146, 0.7718], ["O", 0.0347, 0.9138, 0.5035], ["P", 0.191, 0.365, 0.8989], ["P", 0.2822, 0.046, 0.8283], ["O", 0.815, 0.8024, 0.1549], ["O", 0.8938, 0.339, 0.875], ["O", 0.5927, 0.484, 0.2527], ["Al", 0.539, 0.4485, 0.3859], ["O", 0.3544, 0.8653, 0.214], ["P", 0.9088, 0.1955, 0.5722], ["O", 0.4824, 0.63, 0.9493], ["O", 0.8206, 0.2131, 0.1207], ["O", 0.7946, 0.2455, 0.5416], ["O", 0.133, 0.2597, 0.8729], ["O", 0.5312, 0.9612, 0.9661], ["P", 0.656, 0.4391, 0.157], ["P", 0.6829, 0.6379, 0.4731], ["O", 0.1848, 0.7531, 0.1787], ["O", 0.6026, 0.5783, 0.7373], ["O", 0.6831, 0.4022, 0.6737], ["O", 0.1213, 0.4628, 0.8541], ["O", 0.7299, 0.6764, 0.3633], ["O", 0.662, 0.699, 0.9091], ["Al", 0.8323, 0.0672, 0.1353], ["O", 0.3642, 0.6776, 0.1271], ["O", 0.835, 0.9684, 0.0315], ["O", 0.7308, 0.7994, 0.7282], ["O", 0.9967, 0.8475, 0.0727], ["O", 0.7832, 0.4121, 0.1891], ["O", 0.1296, 0.7325, 0.4662], ["P", 0.8714, 0.8479, 0.0505], ["P", 0.2756, 0.4289, 0.3445], ["O", 0.6636, 0.8845, 0.3288], ["O", 0.643, 0.7424, 0.5442], ["O", 0.353, 0.944, 0.8526], ["O", 0.9615, 0.0503, 0.2004], ["O", 0.2067, 0.9055, 0.3893], ["O", 0.0874, 0.144, 0.0691], ["O", 0.3068, 0.3682, 0.8499], ["Al", 0.5368, 0.6861, 0.8208], ["Al", 0.5465, 0.4479, 0.7098], ["O", 0.3196, 0.6971, 0.3268], ["Al", 0.7867, 0.7158, 0.8393], ["O", 0.9428, 0.135, 0.867], ["O", 0.3444, 0.15, 0.8602], ["O", 0.3482, 0.226, 0.6512], ["O", 0.1952, 0.3821, 0.0274], ["O", 0.5214, 0.033, 0.7671], ["O", 0.2493, 0.3166, 0.3886], ["O", 0.7596, 0.1996, 0.7908], ["O", 0.3383, 0.2635, 0.1313], ["O", 0.6462, 0.5034, 0.0526], ["Al", 0.5506, 0.0441, 0.6246], ["P", 0.8808, 0.2359, 0.8131], ["P", 0.3151, 0.1151, 0.6008], ["P", 0.1674, 0.5868, 0.8283], ["O", 0.6342, 0.3081, 0.1481], ["O", 0.8316, 0.5988, 0.7759], ["Al", 0.3907, 0.2655, 0.7843], ["P", 0.3073, 0.7478, 0.2122], ["O", 0.9355, 0.2473, 0.6919], ["Al", 0.0795, 0.849, 0.1852], ["O", 0.8884, 0.0708, 0.5977], ["Al", 0.701, 0.7681, 0.2463], ["O", 0.8318, 0.9941, 0.384], ["O", 0.2023, 0.5153, 0.3972], ["O", 0.8218, 0.847, 0.5527], ["Al", 0.6057, 0.6481, 0.0307], ["O", 0.5777, 0.5695, 0.4597], ["O", 0.2506, 0.6052, 0.9215], ["Al", 0.2802, 0.9692, 0.2802], ["O", 0.2562, 0.048, 0.6997], ["O", 0.3796, 0.4605, 0.0642], ["O", 0.1142, 0.1669, 0.2763], ["O", 0.8581, 0.783, 0.945], ["O", 0.6091, 0.173, 0.6028], ["O", 0.3269, 0.634, 0.5535], ["O", 0.6127, 0.708, 0.1563], ["P", 0.3004, 0.3753, 0.1116], ["O", 0.2439, 0.4339, 0.2162], ["O", 0.6449, 0.0786, 0.4103], ["O", 0.1708, 0.0363, 0.8838], ["P", 0.7554, 0.2815, 0.2021], ["P", 0.3505, 0.5863, 0.6663], ["Al", 0.6718, 0.2189, 0.4611], ["O", 0.7536, 0.2471, 0.3189], ["O", 0.234, 0.5557, 0.7174], ["O", 0.5843, 0.3298, 0.4411], ["P", 0.0991, 0.8462, 0.4204], ["O", 0.6386, 0.9339, 0.5983], ["O", 0.4059, 0.665, 0.7429], ["O", 0.3231, 0.095, 0.3138], ["O", 0.4142, 0.4764, 0.6547], ["P", 0.495, 0.9417, 0.8531]]}, "structure_after_r2scan": {"lattice_angstrom": [[12.373, 0.294, -0.186], [0.294, 12.334, 0.042], [-0.186, 0.042, 11.865]], "sites_fractional": [["O", 0.5085, 0.8251, 0.7861], ["O", 0.7595, 0.5752, 0.5503], ["O", 0.9693, 0.206, 0.4813], ["P", 0.0776, 0.0932, 0.1858], ["Al", 0.0857, 0.1463, 0.925], ["O", 0.0817, 0.6663, 0.8041], ["O", 0.3957, 0.4583, 0.3676], ["P", 0.7124, 0.0025, 0.3332], ["Al", 0.2373, 0.642, 0.4386], ["O", 0.0277, 0.8353, 0.3155], ["Al", 0.8932, 0.9548, 0.5119], ["O", 0.7213, 0.0477, 0.2134], ["O", 0.1484, 0.9804, 0.1904], ["Al", 0.7373, 0.5336, 0.6938], ["Al", 0.6769, 0.2576, 0.6907], ["Al", 0.2342, 0.1772, 0.3673], ["P", 0.7094, 0.8348, 0.6073], ["O", 0.4172, 0.0525, 0.5619], ["Al", 0.365, 0.5961, 0.0089], ["O", 0.2311, 0.1386, 0.5125], ["O", 0.5317, 0.3127, 0.7735], ["O", 0.0285, 0.9076, 0.5088], ["P", 0.1976, 0.3668, 0.8949], ["P", 0.2964, 0.0544, 0.8326], ["O", 0.8115, 0.8079, 0.1572], ["O", 0.8972, 0.3385, 0.8702], ["O", 0.5825, 0.4853, 0.2503], ["Al", 0.5375, 0.4552, 0.3886], ["O", 0.3462, 0.8567, 0.2232], ["P", 0.8968, 0.1859, 0.5733], ["O", 0.4823, 0.6322, 0.9505], ["O", 0.8163, 0.216, 0.1228], ["O", 0.7781, 0.2386, 0.5573], ["O", 0.1385, 0.2659, 0.8725], ["O", 0.5498, 0.9366, 0.9635], ["P", 0.6514, 0.4412, 0.1589], ["P", 0.6808, 0.6395, 0.4721], ["O", 0.1825, 0.756, 0.168], ["O", 0.5974, 0.5744, 0.7371], ["O", 0.6837, 0.4011, 0.678], ["O", 0.1271, 0.4653, 0.8472], ["O", 0.7294, 0.6781, 0.364], ["O", 0.6563, 0.6977, 0.9076], ["Al", 0.8317, 0.0711, 0.133], ["O", 0.3626, 0.6769, 0.1268], ["O", 0.8293, 0.9716, 0.0302], ["O", 0.7278, 0.8031, 0.729], ["O", 0.9875, 0.8468, 0.0729], ["O", 0.7749, 0.4094, 0.2009], ["O", 0.1294, 0.7308, 0.4699], ["P", 0.864, 0.8513, 0.0511], ["P", 0.2798, 0.4293, 0.3458], ["O", 0.6647, 0.8906, 0.3239], ["O", 0.643, 0.7448, 0.5424], ["O", 0.3647, 0.9501, 0.86], ["O", 0.9625, 0.058, 0.1964], ["O", 0.2004, 0.9037, 0.3997], ["O", 0.0926, 0.1463, 0.0721], ["O", 0.3097, 0.3657, 0.8463], ["Al", 0.5321, 0.6834, 0.8179], ["Al", 0.5491, 0.4433, 0.7155], ["O", 0.308, 0.6871, 0.3252], ["Al", 0.7782, 0.7146, 0.8416], ["O", 0.9547, 0.138, 0.8717], ["O", 0.3581, 0.1539, 0.8629], ["O", 0.3539, 0.2291, 0.6502], ["O", 0.2049, 0.3853, 0.0258], ["O", 0.5258, 0.0251, 0.7675], ["O", 0.2588, 0.3146, 0.3775], ["O", 0.769, 0.1989, 0.7917], ["O", 0.3506, 0.2729, 0.1408], ["O", 0.6474, 0.5068, 0.0532], ["Al", 0.5508, 0.0454, 0.6241], ["P", 0.8863, 0.2345, 0.8136], ["P", 0.3205, 0.1218, 0.6001], ["P", 0.1694, 0.5865, 0.8234], ["O", 0.6323, 0.3134, 0.145], ["O", 0.8225, 0.5967, 0.7817], ["Al", 0.4012, 0.2673, 0.7849], ["P", 0.301, 0.7439, 0.2109], ["O", 0.9369, 0.2387, 0.6888], ["Al", 0.0776, 0.8515, 0.182], ["O", 0.8818, 0.0645, 0.6024], ["Al", 0.7017, 0.7726, 0.2454], ["O", 0.8285, 0.9922, 0.3838], ["O", 0.2022, 0.5096, 0.4021], ["O", 0.8174, 0.8448, 0.552], ["Al", 0.6044, 0.651, 0.0315], ["O", 0.5774, 0.5777, 0.4537], ["O", 0.2516, 0.6022, 0.9197], ["Al", 0.2743, 0.9612, 0.2897], ["O", 0.268, 0.0563, 0.7009], ["O", 0.3848, 0.462, 0.0613], ["O", 0.1137, 0.1633, 0.282], ["O", 0.8467, 0.7862, 0.9457], ["O", 0.6036, 0.1712, 0.6017], ["O", 0.3293, 0.6313, 0.5508], ["O", 0.6151, 0.7106, 0.1576], ["P", 0.3095, 0.3821, 0.1121], ["O", 0.2523, 0.4452, 0.2139], ["O", 0.6428, 0.0808, 0.4036], ["O", 0.1881, 0.0488, 0.8878], ["P", 0.7501, 0.2812, 0.2054], ["P", 0.3506, 0.5838, 0.6672], ["Al", 0.6629, 0.2163, 0.4577], ["O", 0.7479, 0.2426, 0.3231], ["O", 0.2354, 0.5566, 0.7121], ["O", 0.5853, 0.3355, 0.4428], ["P", 0.0968, 0.8448, 0.425], ["O", 0.6367, 0.9357, 0.5901], ["O", 0.4, 0.6614, 0.7469], ["O", 0.3216, 0.0831, 0.3127], ["O", 0.4162, 0.4751, 0.6596], ["P", 0.5021, 0.9318, 0.85]]}, "run_times": ["r²SCAN and HSE06 on the channel in our DFT code, 2 runs (3 to 12 atoms): 8 to 30 s each on 16 vCPUs (AMD EPYC, Intel Xeon).", "melt, quench and vibrations of the glass with PET-MAD, 6 runs (114 atoms): 1,860 to 2,666 s each on 4 vCPUs (AMD EPYC, Intel Xeon).", "r²SCAN relaxation of the glass in our DFT code, 6 runs (114 atoms): 264 to 468 s each on 16 vCPUs (AMD EPYC, Intel Xeon).", "levels of the glass in our DFT code, once with HSE06 and twice with dielectric-dependent PBE0, 6 runs (114 atoms): 201 to 422 s each on 16 vCPUs (AMD EPYC).", "melt and quench of the film with PET-MAD, 16 runs (138 atoms): 1,365 to 2,712 s each on 4 vCPUs (AMD EPYC, Intel Xeon).", "relaxation of the sheet on the film with PET-MAD and D3, 16 runs (174 atoms): 286 to 828 s each on 4 vCPUs (AMD EPYC, Intel Xeon).", "r²SCAN+rVV10 relaxation of the stack in our DFT code, 16 runs (174 atoms): 56 to 280 s each on 16 vCPUs (AMD EPYC, Intel Xeon)."]}